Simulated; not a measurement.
{"formula": "GaN", "space_group": "F-43m", "property": "Seebeck coefficient against doping and temperature", "of": {"carriers": "electrons"}, "method": {"name": "Boltzmann equation at a constant relaxation time, on r²SCAN's bands with spin–orbit coupling", "program": "The DFT code and BoltzTraP2 26.3.1"}, "notes": ["BoltzTraP2 interpolated the bands from 174 k-points that symmetry leaves distinct, and misses further points near the edges by about 1 meV.", "Each mass is that of one parabolic band with as many electrons and the same conductivity or Seebeck coefficient.", "While one sign of carrier conducts, the coefficient depends on how the relaxation time changes with energy, and not on its length. The second set of values has scattering in proportion to the density of states, which in doped crystals missed measurements by more, nearly always falling short, and sometimes had the wrong sign.", "The highest power factor is sought among the dopings of 10¹⁷ to 10²¹ per cm³ that give the coefficient the carriers' own sign, and leave the Fermi level within 0.5 eV of the gap.", "Doping only moves the Fermi level in the static crystal's bands, which is crude at 10²¹ per cm³. Phonon drag and polarons are left out, and whether the crystal can be so doped or so heated isn't calculated.", "The remaining notes are on the crystal's structure and ground state.", "The gap in r²SCAN is typically 20 to 30% too narrow, by our tests."], "caution": "Some of these results are doubtful; see the notes after them.", "structure": {"cell": {"a": 4.498}, "sites": [["Ga", "4a", 0, 0, 0], ["N", "4c", 0.25, 0.25, 0.25]], "relaxed_in": "r²SCAN", "starting_structure": "a calculated one from the Open Quantum Materials Database"}, "values": {"net_doping_per_cm3": [1e+18, 1e+19, 1e+20, 1e+21], "seebeck_coefficient_microvolt_per_K": {"300 K": [-272, -106, -28, null], "600 K": [-363, -178, -56, null], "900 K": [-418, -227, -82, null]}, "seebeck_coefficient_with_scattering_by_density_of_states_microvolt_per_K": {"300 K": [-223, -71, -11, null], "600 K": [-309, -130, -24, null], "900 K": [-361, -173, -39, null]}, "conductivity_over_relaxation_time_1e18_per_ohm_m_s": {"300 K": [0.15, 1.5, 12, null], "600 K": [0.14, 1.4, 11, null], "900 K": [0.14, 1.3, 11, null]}, "fermi_level_above_the_conduction_band_bottom_eV": {"300 K": [-0.01, 0.09, 0.38, null], "600 K": [-0.09, 0.06, 0.37, null], "900 K": [-0.18, 0.02, 0.36, null]}, "conductivity_mass_in_electron_masses": {"300 K": [0.18, 0.19, 0.24, null], "600 K": [0.2, 0.2, 0.25, null], "900 K": [0.21, 0.21, 0.25, null]}, "seebeck_mass_in_electron_masses": {"300 K": [0.18, 0.18, 0.2, null], "600 K": [0.18, 0.18, 0.2, null], "900 K": [0.19, 0.19, 0.21, null]}, "highest_power_factor_over_relaxation_time_1e10_W_per_m_K2_s": {"300 K": 1.7, "600 K": 4.6, "900 K": 8.3}, "doping_at_that_power_factor_per_cm3": {"300 K": 6e+18, "600 K": 2e+19, "900 K": 4e+19}, "seebeck_coefficient_at_that_power_factor_microvolt_per_K": {"300 K": -134, "600 K": -133, "900 K": -135}, "gap_of_these_bands_eV": 2.17}, "ground_state": {"method": "r²SCAN", "program": "dft", "energy_above_hull_meV_per_atom": 7, "magnetic_order": "none"}, "notes_on_the_results": {"notes": ["The bands have a gap of 2.17 eV, against a gap of 2.17 eV without spin–orbit coupling.", "Within 0.3 eV of their bottom, the conduction bands have minima at Γ (one valley).", "A null Seebeck coefficient at one doping is where the Fermi level would lie over 0.5 eV beyond the gap, which wasn't calculated.", "The remaining notes are on the crystal's structure and ground state.", "The crystal lies 7 meV per atom above another structure of this formula, one from the Materials Project in space group P6_3mc."], "on_the_method": {"known_error": "In our only tests with gaps over 1 eV in r²SCAN, on three oxides and TiCoSb, whose gaps reach 2.2 eV, it fell short of all 14 measured coefficients, typically by a third."}}, "run_times": {"this_property": ["r²SCAN+SOC single point with band energies, 4 runs (2 atoms, 7×7×7 k-mesh): from 5 s (bands at 64 k-points) to 6 s (bands at 6 k-points) on 4 vCPUs, summing to 22 s.", "BoltzTraP2, band interpolation and Boltzmann transport (2 atoms, 8 bands, 174 irreducible k-points): 33 s on 4 vCPUs (AMD EPYC).", "BoltzTraP2, band interpolation and search for valleys (2 atoms, 8 bands, 174 irreducible k-points): 40 s on 4 vCPUs (AMD EPYC).", "Together these used 6.3 vCPU-minutes."]}}